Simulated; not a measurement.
{"formula": "SrMnGaP", "space_group": "P4/nmm", "property": "optical response and colour of a metal", "method": {"name": "r²SCAN+rVV10", "program": "dft", "known_error": "In our tests on 21 metals, its reflectance near 633 nm missed the measured one by 4 percentage points in the median, but by 19 to 28 in copper, TiN and AuAl₂, and in an earlier test by 38 in VN."}, "notes": ["The spectrum is that of independent particles, without local fields or spin–orbit coupling. The free electrons' damping isn't calculated, but taken as 0.1 eV. The transitions between bands are smeared by 0.1 eV, and their lifetimes, which would smooth peaks and dips, are left out.", "A reflectance is a flat surface's at normal incidence, and the colour is that of its mirror reflection in daylight. They and ε are means over polarisations. The film is free-standing and has that mean ε, and the sunlight is AM1.5G. The sphere is far smaller than the wavelength, and a value for a range is a mean over photon energy. The dip is the lowest clear local minimum from 390 to 750 nm, and its place is only rough.", "These are the figures of the magnetic order that is given, and can change much with that order. The plasma energy and colour can be far off if the moments are false.", "The lowest plasmon is taken as the first energy at which ε₁ rises through zero with an ε₂ under 2, or under 5 if that zero is sharp. The strongest peak of energy loss can lie far higher. Over 8 eV ε₁ often grazes zero, so the plasmon can be many eV wide, and another zero could have counted. Its energy hasn't been tested against measurement.", "The remaining notes are on the crystal's structure and ground state.", "r²SCAN+rVV10 can give a metal moments that are too large, or that the real one lacks, and can choose the wrong order."], "structure": {"origin_choice": 2, "cell": {"a": 3.901, "c": 11.581}, "sites": [["Sr", "2c", 0.25, 0.25, 0.2569], ["Mn", "2a", 0.75, 0.25, 0], ["Ga", "2b", 0.75, 0.25, 0.5], ["P", "2c", 0.25, 0.25, 0.8762]], "relaxed_in": "r²SCAN+rVV10", "starting_structure": "a calculated one from the Alexandria database"}, "values": {"unscreened_plasma_energy_of_free_electrons_eV": 4.83, "least_unscreened_plasma_energy_over_polarisations_eV": 0.68, "polarisation_of_plasmon_and_onset": "across c", "lowest_plasmon_eV": 14.17, "interband_onset_eV": null, "reflectance_percent": {"450 nm": 37, "550 nm": 37, "633 nm": 50, "650 nm": 53}, "permittivity_at_633_nm": {"ε1": -3.2, "ε2": 6.6}, "dip_in_reflectance": {"wavelength_nm": 410, "reflectance_percent": 35}, "interband_ε2": {"0.5 eV": 25, "0.75 eV": 15, "1 eV": 11, "1.25 eV": 10, "1.5 eV": 9.8, "2 eV": 5.8, "3 eV": 7.0, "5 eV": 6.1}, "plasmonic_quality_−ε1/ε2_at_633_nm": 0.48, "colour_CIELAB": {"L*": 69, "a*": 6, "b*": 4, "C*": 8}, "sunlight_absorbed_by_an_opaque_piece_percent": 44, "daylight_through_a_10_nm_film_percent": 54, "width_of_hyperbolic_range_eV": 0.51, "absorption_of_a_small_sphere_in_water_um2_per_um3": {"400 to 700 nm": 26, "700 to 1350 nm": 6.3}, "mean_interband_ε2_from_800_to_2500_nm": 13}, "ground_state": {"method": "r²SCAN+rVV10", "program": "dft", "energy_above_hull_meV_per_atom": 124, "magnetic_order": "antiferromagnetic"}, "notes_on_the_results": {"notes": ["The free electrons' plasma energy is 4.83 eV (5.9 across c and 0.7 along c). The plasmon is given for light polarised across c, where the crystal conducts best. That polarisation's ε₁ first rises through zero at 3.05 eV, but with an ε₂ of 7.5 that is too damped to count as a plasmon. The lowest zero that is sharp, or has little loss, is the plasmon at 14.17 eV.", "Up to 8 eV, the mean ε₂ of the transitions between bands has local peaks of 8.5 at 3.2 eV and 7.2 at 5.3 eV. For light polarised across c, the ε₂ of the transitions between bands is already over 1 at 0.3 eV, the lowest energy that is looked at, so no onset is given. A clear window, in which it stays under 1 just above the plasmon, is looked for only where the plasmon lies under 5 eV.", "At 633 nm, by axis, ε is −5.8 + 6.5i across c and 2.2 + 6.6i along c. Depending on the polarisation, it reflects 60% across c and 30% along c, a contrast of 30 points.", "Between 0.5 and 5 eV, a small sphere of it in water absorbs with its most prominent peak at 3.89 eV, where its cross-section for each volume is 61 μm² per μm³ and ε is −1.7 + 4.4i for the polarisation that absorbs most. The sphere's plasmon needs ε₁ near −3.5 and a small ε₂.", "From 0.78 eV to 1.29 eV the crystal is hyperbolic: ε₁ is negative for one polarisation and positive for another, and in both larger in size than ε₂. The loss matters least at 0.96 eV, where ε is −39 + 17i across c and 11 + 9.2i along c. Its lower end is set by the positive ε₁, and just beyond it ε is 10 + 11i along c. Its upper end is set by the positive ε₁, and just beyond it ε is 12 + 12i along c."]}, "run_times": {"this_property": ["r²SCAN+rVV10 single point with independent-particle optics (8 atoms, 486 k-points, 116 bands, k·p interpolation between the k-points, spin-polarised): 2.0 min on 16 vCPUs (Intel Xeon)."]}}